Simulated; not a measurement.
{"formula": "Ta2Pd3Se8", "space_group": "Pbam", "property": "point defect", "of": {"defect": "N on Se's site", "site": ["Se", "4g", 0.0322, 0.8434, 0]}, "method": {"name": "r²SCAN supercell at one k-point, searched from several starting structures in PBEsol, corrected for its size, and set against HSE06's band edges", "program": "VASP 6.6.1, with our DFT code for the band edges and the permittivity, and pydefect 0.10.1 for the correction", "known_error": "Twenty-four acceptors' levels were 0.26 eV from measured ones on average, and mostly too deep; formation energies were 0.5 eV off for Schottky and Frenkel pairs, nearly all in halides, and a like calculation of neutral oxygen vacancies was 0.8 eV off."}, "notes": ["N₂ is taken as no richer than at 1000 K and 1 bar, and all else is at 0 K.", "Only the nearest neighbours are listed, so longer bonds may be left out."], "structure": {"cell": {"a": 11.053, "b": 15.456, "c": 3.583}, "sites": [["Pd", "2a", 0, 0, 0], ["Pd", "4g", 0.1406, 0.2782, 0], ["Ta", "4h", 0.2007, 0.8769, 0.5], ["Se", "4g", 0.0322, 0.8434, 0], ["Se", "4g", 0.2223, 0.9996, 0], ["Se", "4h", 0.0679, 0.3759, 0.5], ["Se", "4h", 0.2334, 0.7134, 0.5]], "relaxed_in": "r²SCAN", "starting_structure": "a calculated one from the Materials Project"}, "values": {"host_band_gap_eV": 1.24, "stable_charges": [1, -1], "transition_levels": [{"charges": "+1/-1", "above_valence_band_eV": 0.41, "below_conduction_band_eV": 0.83}], "formation_energy_with_fermi_level_at_valence_band_top_eV": {"+1": 2.15, "-1": 2.97}, "formation_energy_with_fermi_level_in_mid_gap_eV": 2.35, "growth_for_these_energies": {"favours_the_defect": "most", "chemical_potentials_from_elements_at_0_K_eV": {"N": -1.03, "Se": -0.68}, "in_equilibrium_with": ["N₂ gas at 1000 K and 1 bar", "solid TaN from the Materials Project", "solid TaPd₈ from OQMD"]}}, "ground_state": {"method": "r²SCAN", "program": "our DFT code", "energy_above_hull_meV_per_atom": 0, "magnetic_order": "none"}, "notes_on_the_results": {"notes": ["Charges from +1 to −1 were calculated, in a supercell of 78 atoms whose images lie 10.7 Å apart. There, at one mean-value k-point, away from Γ, VASP relaxed twelve defect structures with PBEsol, and then, with r²SCAN, the best at each charge that the defect held. A relaxation stops, often at its first step in the second functional, once it is predicted to gain under 4 meV more in the first or 8 meV in the second, and that gain is counted. One that runs out of steps may have up to 50 meV left. The size correction (after Kumagai and Oba) uses a static permittivity of 11.5 to 17.7 by axis. Of three sites it is on the one that is lowest at a charge of −1, by 0.42 and 0.44 eV in PBEsol. Its other charges were started only there, and on another site its levels may differ. Of the four sites that Se has, only three were calculated.", "Aligned by the mean electrostatic potential, HSE06's valence-band top lies 0.27 eV below r²SCAN's, and its conduction-band bottom 0.18 eV above r²SCAN's, whose gap is 0.79 eV with the supercell's settings. These values leave out spin–orbit coupling, which narrows the ground state's gap by 0.02 eV. Unless it is said below, a deep level stays put while those edges move, so its depth changes by that edge's shift.", "The level (+1/−1) takes more than one electron at once (negative U), and there the charge 0 lies 0.33 eV higher by a hydrogen-like estimate.", "At a charge of −1, it has 2 Ta at 1.99 Å and 1 Pd at 2.13 Å, where Se had 2 Pd at 2.45 to 2.68 Å and 2 Ta at 2.64 Å (of which 1 Pd is now 3.43 Å away), and lies 0.7 Å off the site. At a charge of +1, it has 2 Ta at 2.04 Å, 1 Se at 2.06 Å and 1 Pd at 2.20 Å, where Se had 2 Pd at 2.45 to 2.68 Å and 2 Ta at 2.64 Å (of which 1 Pd is now 4.09 Å away), and lies 1.3 Å off the site.", "The remaining notes are on the crystal's structure and ground state.", "At its size, the gap in r²SCAN is typically 20 to 40% too narrow, by our tests, and can be under half the real one."]}, "run_times": {"this_property": ["Our DFT code, r²SCAN single point (26 atoms, 20 k-points): 28 s on 4 vCPUs (AMD EPYC).", "Our DFT code, HSE06 single point with band energies (26 atoms, 24 k-points, bands at 5 k-points): 6.0 min on 32 vCPUs (AMD EPYC).", "Our DFT code, HSE06 single point (26 atoms, 24 k-points): 4.1 min on 32 vCPUs (AMD EPYC).", "Our DFT code, r²SCAN single point with band energies (26 atoms, 32 k-points, bands at 4 k-points): 44 s on 4 vCPUs (AMD EPYC).", "Our DFT code, r²SCAN DFPT Γ-point phonons, permittivity and Born charges with their ground state (26 atoms, 40 k-points, 144-point k-mesh for the density and further k-points of its own for the field's response): 18 s on one H100 GPU.", "pydefect, finite-size charge corrections, 11 runs: 2 s each on 4 vCPUs, summing to 22 s.", "Its runs, timed or not, include those on the perfect crystal, and any on an element, but not those behind its hull of competing phases."]}}